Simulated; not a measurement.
{"formula": "Ba2GaSnAs", "space_group": "P2_1/m", "property": "surface energy and work function", "of": {"face": "(1 0 0)", "termination": "As, with Ba at 0.20 Å beneath it as cut"}, "method": {"name": "r²SCAN+rVV10 on a slab", "program": "dft", "known_error": "In our r²SCAN tests, work functions were 0.2 eV too low on average and up to 0.7 (37 faces of 16 crystals), and five elements' mean surface energies within 21% of measurement; compounds' are untested."}, "notes": ["The surface stress is rough: in our test on one face of a metal, it went from 0.8 to 1.9 N/m with the mesh and the thickness.", "The cut breaks 4.3 Ba–As (3.13 Å) and 4.3 Ba–Sn (3.98 Å) bonds per nm², for the two new faces together.", "The slab is bare and stoichiometric. A learned potential (PET-OMat) chose its cut and starting positions, from which r²SCAN+rVV10 relaxed it. A reconstruction may have been missed, and no other thickness was tried.", "The values leave out spin–orbit coupling."], "caution": "Some of these results are doubtful; see the notes after them.", "structure": {"cell": {"a": 7.931, "b": 4.608, "c": 10.139, "beta": 107.24}, "sites": [["Ba", "2e", 0.1972, 0.25, 0.4019], ["Ba", "2e", 0.238, 0.25, 0.9672], ["Ga", "2e", 0.516, 0.25, 0.7381], ["Sn", "2e", 0.6724, 0.25, 0.3004], ["As", "2e", 0.8292, 0.25, 0.8263]], "relaxed_in": "r²SCAN+rVV10", "starting_structure": "a calculated one from the Alexandria database", "slab": {"atoms": 20, "thickness_A": 15.1, "surface_cell": {"a": 4.61, "b": 10.14, "gamma": 90.0}}}, "values": {"surface_energy_J_per_m2": 0.39, "work_function_eV": 2.92, "tensile_surface_stress_averaged_over_directions_N_per_m": 0.7, "outer_atoms_move_out_from_slab_middle_A": {"As": 0.17}}, "ground_state": {"method": "r²SCAN+rVV10", "program": "dft", "energy_above_hull_meV_per_atom": 38, "magnetic_order": "none"}, "notes_on_the_results": {"notes": ["The atoms of so soft a crystal can stay where the learned potential left them, with forces under the limit, so the outer atoms' moves are unsure.", "The remaining notes are on the crystal's structure and ground state.", "The ground state's bands, in r²SCAN+rVV10, touch or overlap only slightly, and that functional can close a real gap."]}, "run_times": {"this_property": ["The learned potential PET-OMat, first guess at the structure, which DFT may not use (10 atoms): 15 s on 4 vCPUs (AMD EPYC).", "The learned potential PET-OMat, screening and relaxations of candidate slabs, 3 runs (at most 112 atoms): from 31 s (1 face) to 3.2 min (14 faces) on 16 vCPUs, summing to 4.5 min.", "r²SCAN+rVV10 relaxation in a fixed cell, 3 runs (20 atoms, cell with vacuum): from 31 s (32 k-points, 5 steps) to 68 s (32 k-points, 4 steps) on 16 vCPUs, summing to 2.2 min.", "r²SCAN+rVV10 single point, 6 runs: from 15 s (10 atoms, 588 k-points) to 22 s (20 atoms, 84 k-points, cell with vacuum) on 16 vCPUs (AMD EPYC), summing to 1.8 min.", "r²SCAN+rVV10 single point with band energies, 2 runs (20 atoms, cell with vacuum): 79 s (60 k-points, bands at 18 k-points) and 86 s (84 k-points, bands at 22 k-points) on 16 vCPUs (Intel Xeon).", "Together these used 3.0 vCPU-hours.", "These runs were for 3 cuts of its faces together."]}}